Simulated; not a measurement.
{"series": "The resistivity of foreign atoms on the Pt site of PtAl2", "what_changes": "the foreign element", "about": "These values are gathered from the members' own records, and the series may have further members that aren't given here. A pair of members is compared in the methods that have both. The methods disagree on it if two put it in opposite orders, each by more than any stated margin, and it's otherwise too close to tell if one is within that margin. Signs are counted likewise. A percentage is null where the mean size is within the margin. Agreement between methods doesn't show that they're right.", "quantities": [{"quantity": "the added resistivity in the dilute limit, in µΩ·cm per at.%, as a mean over directions", "methods_and_checks": ["The cold residual resistivity of a lone relaxed defect, by plane-wave PAW DFT, with no spin–orbit coupling. This method passed its lab check on elemental metals. The main method differed from the measured residual resistivities of 67 solutes and vacancies, in 12 elemental metals, by 30% on average, where our limit for passing is 35%. The 6 vacancies were off by a factor of 1.6 on average (5 too high), and the 12 solutes in cobalt by a factor of 1.6 on average (11 too low). The worst was a magnetic solute, too low by a factor of 4.9 in r²SCAN, but within a quarter in three other functionals. The main method differed from 6 less certain values, among them Ru's only two, by a factor of 2.3 on average. We found no measurement for Rh, Ir or a compound."], "members": [{"member": "C", "r²SCAN": 13.0, "PBEsol": 12.9, "RPBE": 13.0, "LAK": 13.1}, {"member": "N bound to a vacancy on the Pt site", "r²SCAN": 14.0, "PBEsol": 13.9, "RPBE": 14.0, "LAK": 14.0}, {"member": "O bound to a vacancy on the Pt site", "note": "Another form lies within 0.04 eV, and may be the real one.", "r²SCAN": 13.8, "PBEsol": 13.6, "RPBE": 13.7, "LAK": 13.8}, {"member": "Cl", "r²SCAN": 14.1, "PBEsol": 14.0, "RPBE": 14.2, "LAK": 14.2}], "agreement": {"margin": 0.1, "all methods": {"on_each_member's_sign": {"agree": 4, "disagree": 0}, "on_each_pair's_order": {"agree": 5, "disagree": 0, "too_close_to_tell": 1}}, "PBEsol against r²SCAN": {"on_each_member's_sign": {"agree": 4, "disagree": 0}, "on_each_pair's_order": {"agree": 5, "disagree": 0, "too_close_to_tell": 1}, "mean_difference": -0.125, "mean_absolute_difference_as_percent_of_the_mean_size": 0.9, "mean_absolute_difference_in_changes_between_members_as_percent_of_their_mean_size": 8.6}, "RPBE against r²SCAN": {"on_each_member's_sign": {"agree": 4, "disagree": 0}, "on_each_pair's_order": {"agree": 5, "disagree": 0, "too_close_to_tell": 1}, "mean_difference": 0.0, "mean_absolute_difference_as_percent_of_the_mean_size": 0.4, "mean_absolute_difference_in_changes_between_members_as_percent_of_their_mean_size": 17.1}, "LAK against r²SCAN": {"on_each_member's_sign": {"agree": 4, "disagree": 0}, "on_each_pair's_order": {"agree": 5, "disagree": 0, "too_close_to_tell": 1}, "mean_difference": 0.05, "mean_absolute_difference_as_percent_of_the_mean_size": 0.4, "mean_absolute_difference_in_changes_between_members_as_percent_of_their_mean_size": 11.4}}}]}